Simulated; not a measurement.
{"formula": "PbLa3VO8", "space_group": "Cmcm", "property": "phonon spectrum", "method": {"name": "harmonic phonons by finite displacements in r²SCAN", "program": "The DFT code for the forces and phonopy 4.13 for the interpolation, with our own scripts for the force constants and sums", "known_error": "In our tests of r²SCAN on insulators without moments, the highest optical frequency at Γ, without any longitudinal shift, was typically 1.3% from the measured one (91 crystals) and the entropy at 298 K 1.2% (62), with nine in ten within about 6 and 4%, but one soft polar mode was 30% too low."}, "notes": ["The force constants are from frozen waves at 6 distinct wavevectors, on a superlattice that is at least 11 Å across.", "The LO–TO splitting is from Born charges and ε∞ found by perturbation theory with r²SCAN.", "The optical frequencies at Γ are without the shift of the longitudinal modes.", "The sums over the modes are given whether or not the crystal survives to each temperature, and leave out anharmonicity and thermal expansion.", "An instability between the calculated wavevectors could be missed, as could a weak one to a uniform strain.", "The Debye temperature is that of a Debye spectrum with the same mean frequency, and can lie far from the usual one, which rests on the sound waves.", "The dispersion's lines are in the reciprocal axes of the conventional cell, and run from Γ up to the wave that doubles the primitive cell. A point with * is interpolated, which is least sure for the lowest branches, and can make a real mode imaginary. At ζ = 0 the longitudinal modes have their shift for that direction.", "Wavevectors q are in the reciprocal axes of the conventional cell. After ≡ comes the shortest equivalent one.", "The vibrations are calculated without spin–orbit coupling, which can shift them with such heavy atoms.", "The remaining notes are on the crystal's structure and ground state.", "In our tests on thirteen oxides of pentavalent V, the gap in r²SCAN was from 13% narrower than the measured one to 30% wider, and more often wider."], "structure": {"cell": {"a": 5.879, "b": 17.956, "c": 7.913}, "sites": [["Pb", "4c", 0, 0.2103, 0.25], ["La", "4c", 0, 0.0067, 0.25], ["La", "8f", 0, 0.3954, 0.5115], ["V", "4c", 0, 0.8133, 0.25], ["O", "8e", 0.2577, 0, 0], ["O", "8f", 0, 0.2404, 0.5742], ["O", "8g", 0.234, 0.8727, 0.25], ["O", "8g", 0.2479, 0.118, 0.25]], "relaxed_in": "r²SCAN", "starting_structure": "a measured one from the Crystallography Open Database"}, "values": {"has_imaginary_modes": false, "highest_frequency_cm-1": 874, "optical_frequencies_at_gamma_cm-1": [57, 61, 70, 77, 80, 84, 95, 96, 96, 104, 110, 112, 114, 115, 116, 120, 126, 128, 129, 135, 135, 138, 148, 163, 173, 174, 175, 176, 179, 187, 190, 196, 209, 241, 249, 254, 269, 269, 270, 282, 290, 292, 301, 306, 316, 325, 340, 340, 349, 355, 356, 357, 364, 366, 378, 380, 384, 392, 410, 414, 438, 464, 471, 498, 511, 526, 534, 736, 736, 789, 793, 805, 820, 856, 856], "highest_longitudinal_frequency_at_gamma_cm-1": 874, "frequencies_at_zone_boundary_cm-1": {"q = (1, 0, 0) ≡ (0, 1, 0)": [21, 35, 47, 51, 60, 66, 66, 84, 87, 87, 92, 98, 105, 109, 111, 114, 115, 118, 119, 120, 124, 127, 136, 140, 144, 155, 161, 166, 170, 172, 186, 190, 190, 196, 209, 209, 238, 252, 254, 263, 270, 272, 275, 282, 294, 314, 317, 320, 330, 334, 337, 343, 347, 349, 351, 375, 379, 384, 384, 388, 395, 413, 414, 474, 476, 502, 504, 518, 532, 542, 736, 736, 789, 806, 815, 820, 856, 873], "q = (0, 0, 1/2)": [43, 43, 50, 50, 74, 74, 82, 82, 95, 95, 98, 98, 106, 106, 112, 112, 118, 118, 129, 129, 139, 139, 156, 156, 162, 162, 168, 168, 183, 183, 187, 187, 189, 189, 193, 193, 243, 243, 263, 263, 270, 270, 288, 288, 302, 302, 318, 318, 334, 334, 344, 344, 353, 353, 360, 360, 371, 371, 398, 398, 406, 406, 429, 429, 464, 464, 504, 504, 536, 536, 736, 736, 790, 790, 846, 846, 865, 865], "q = (1, 0, 1/2) ≡ (0, 1, 1/2)": [50, 50, 51, 51, 77, 77, 79, 79, 89, 89, 98, 98, 113, 113, 121, 121, 122, 122, 126, 126, 137, 137, 158, 158, 159, 159, 165, 165, 174, 174, 179, 179, 193, 193, 195, 195, 249, 249, 264, 264, 268, 268, 294, 294, 304, 304, 316, 316, 324, 324, 331, 331, 354, 354, 355, 355, 376, 376, 397, 397, 406, 406, 422, 422, 490, 490, 506, 506, 533, 533, 736, 736, 795, 795, 848, 848, 857, 857], "q = (1/2, 1/2, 0)": [57, 58, 59, 68, 71, 74, 78, 84, 86, 90, 91, 92, 97, 101, 110, 111, 115, 117, 117, 122, 128, 130, 138, 156, 162, 168, 168, 170, 171, 175, 177, 181, 182, 186, 192, 203, 237, 260, 275, 288, 295, 302, 302, 313, 318, 322, 326, 335, 339, 341, 349, 354, 354, 360, 367, 370, 373, 375, 377, 386, 388, 397, 451, 454, 474, 491, 494, 494, 498, 511, 768, 769, 792, 804, 805, 805, 854, 855], "q = (1/2, 1/2, 1/2)": [61, 61, 66, 66, 79, 79, 82, 82, 94, 94, 98, 98, 104, 104, 114, 114, 126, 126, 132, 132, 149, 149, 158, 158, 160, 160, 167, 167, 167, 167, 188, 188, 193, 193, 196, 196, 264, 264, 278, 278, 294, 294, 295, 295, 322, 322, 325, 325, 341, 341, 344, 344, 347, 347, 366, 366, 379, 379, 383, 383, 392, 392, 456, 456, 470, 470, 483, 483, 514, 514, 764, 764, 780, 780, 844, 844, 851, 851]}, "dispersion_cm-1": {"(ζ, 0, 0)": {"ζ = 0": [0, 0, 0, 57, 61, 69, 80, 82, 84, 96, 97, 100, 104, 110, 112, 114, 115, 116, 120, 126, 128, 129, 135, 135, 138, 148, 167, 173, 174, 175, 176, 179, 187, 190, 196, 209, 241, 254, 255, 269, 269, 270, 290, 292, 301, 306, 316, 322, 340, 340, 349, 354, 355, 356, 357, 364, 366, 378, 380, 392, 410, 414, 438, 464, 471, 481, 498, 511, 526, 534, 736, 789, 793, 798, 805, 820, 856, 856], "ζ = 1/2*": [57, 58, 59, 68, 71, 74, 78, 84, 86, 88, 89, 91, 101, 104, 107, 112, 114, 116, 117, 120, 127, 129, 139, 156, 162, 169, 170, 170, 172, 173, 174, 181, 183, 186, 192, 203, 237, 260, 273, 287, 294, 303, 306, 312, 317, 322, 327, 335, 341, 343, 345, 349, 353, 365, 367, 367, 374, 375, 382, 384, 387, 398, 451, 454, 473, 491, 493, 494, 500, 510, 768, 770, 792, 804, 805, 805, 854, 855], "ζ = 1": [21, 35, 47, 51, 60, 66, 66, 84, 87, 87, 92, 98, 105, 109, 111, 114, 115, 118, 119, 120, 124, 127, 136, 140, 144, 155, 161, 166, 170, 172, 186, 190, 190, 196, 209, 209, 238, 252, 254, 263, 270, 272, 275, 282, 294, 314, 317, 320, 330, 334, 337, 343, 347, 349, 351, 375, 379, 384, 384, 388, 395, 413, 414, 474, 476, 502, 504, 518, 532, 542, 736, 736, 789, 806, 815, 820, 856, 873]}, "(0, ζ, 0)": {"ζ = 0": [0, 0, 0, 57, 61, 69, 77, 80, 84, 95, 96, 97, 104, 110, 112, 114, 115, 116, 120, 126, 129, 135, 135, 137, 138, 163, 173, 174, 174, 175, 176, 179, 190, 193, 196, 209, 241, 249, 254, 269, 269, 270, 282, 290, 292, 301, 314, 316, 325, 340, 340, 355, 356, 357, 364, 366, 369, 380, 384, 389, 392, 410, 414, 464, 471, 498, 511, 526, 526, 544, 736, 736, 789, 805, 816, 820, 856, 874], "ζ = 1/2*": [14, 20, 41, 54, 57, 65, 72, 82, 86, 91, 93, 102, 108, 108, 109, 114, 115, 116, 119, 126, 126, 130, 132, 139, 143, 160, 160, 172, 173, 174, 183, 184, 189, 194, 204, 209, 239, 251, 254, 266, 269, 270, 282, 282, 293, 308, 314, 317, 329, 338, 343, 347, 348, 352, 354, 371, 379, 380, 386, 387, 394, 412, 414, 469, 473, 500, 508, 521, 530, 543, 736, 736, 789, 805, 816, 820, 856, 873], "ζ = 1": [21, 35, 47, 51, 60, 66, 66, 84, 87, 87, 92, 98, 105, 109, 111, 114, 115, 118, 119, 120, 124, 127, 136, 140, 144, 155, 161, 166, 170, 172, 186, 190, 190, 196, 209, 209, 238, 252, 254, 263, 270, 272, 275, 282, 294, 314, 317, 320, 330, 334, 337, 343, 347, 349, 351, 375, 379, 384, 384, 388, 395, 413, 414, 474, 476, 502, 504, 518, 532, 542, 736, 736, 789, 806, 815, 820, 856, 873]}, "(0, 0, ζ)": {"ζ = 0": [0, 0, 0, 57, 61, 70, 77, 81, 84, 95, 96, 104, 110, 112, 114, 115, 116, 120, 126, 128, 129, 132, 135, 135, 138, 148, 163, 173, 174, 176, 178, 179, 187, 190, 196, 209, 241, 249, 254, 269, 270, 282, 290, 290, 301, 306, 316, 325, 340, 340, 349, 355, 356, 357, 363, 364, 378, 380, 384, 392, 395, 410, 414, 438, 464, 471, 498, 512, 526, 534, 736, 736, 793, 805, 820, 856, 856, 862], "ζ = 1/4*": [20, 28, 52, 60, 65, 66, 77, 78, 94, 94, 95, 102, 110, 112, 113, 113, 120, 122, 122, 129, 135, 141, 147, 150, 152, 157, 159, 171, 172, 181, 181, 182, 186, 187, 193, 204, 241, 246, 257, 267, 270, 277, 288, 294, 296, 304, 324, 330, 330, 336, 342, 351, 353, 355, 357, 367, 369, 378, 392, 396, 406, 411, 412, 440, 453, 483, 487, 515, 528, 536, 736, 736, 791, 798, 832, 850, 857, 869], "ζ = 1/2": [43, 43, 50, 50, 74, 74, 82, 82, 95, 95, 98, 98, 106, 106, 112, 112, 118, 118, 129, 129, 139, 139, 156, 156, 162, 162, 168, 168, 183, 183, 187, 187, 189, 189, 193, 193, 243, 243, 263, 263, 270, 270, 288, 288, 302, 302, 318, 318, 334, 334, 344, 344, 353, 353, 360, 360, 371, 371, 398, 398, 406, 406, 429, 429, 464, 464, 504, 504, 536, 536, 736, 736, 790, 790, 846, 846, 865, 865]}}, "density_of_states": {"bin_width_cm-1": 50, "percent_of_modes": [2, 13, 15, 16, 2, 9, 11, 11, 3, 5, 4, 0, 0, 0, 1, 4, 3, 3]}, "mean_frequency_cm-1": 301, "mean_frequency_by_element_cm-1": {"Pb": 91, "La": 137, "V": 410, "O": 375}, "debye_temperature_of_the_mean_frequency_K": 577, "widest_gap_cm-1": 191, "branch_groups": [{"branches": 36, "range_cm-1": [0, 209], "kinetic_energy_percent": {"La": 48, "O": 28, "Pb": 16}}, {"branches": 34, "range_cm-1": [237, 544], "kinetic_energy_percent": {"O": 94}}, {"branches": 8, "range_cm-1": [735, 874], "kinetic_energy_percent": {"O": 74, "V": 26}}], "zero_point_energy_meV_per_atom": 55.9, "vibrational_free_energy_meV_per_atom": {"50 K": 56, "100 K": 53, "200 K": 40, "298 K": 18, "600 K": -86, "1000 K": -281}, "vibrational_entropy_J_per_K_mol_atoms": {"50 K": 2.4, "100 K": 7.7, "200 K": 17.3, "298 K": 24.9, "600 K": 40.4, "1000 K": 52.6}, "isochoric_heat_capacity_J_per_K_mol_atoms": {"50 K": 4.8, "100 K": 10.6, "200 K": 17.3, "298 K": 20.3, "600 K": 23.5, "1000 K": 24.4}, "isochoric_specific_heat_at_298_K_J_per_g_K": 0.329, "mean_on_site_force_constant_N_per_m": {"Pb": 151, "La": 191, "V": 772, "O": 169}, "rms_displacement_along_one_axis_at_298_K_Å": {"Pb": 0.087, "La": 0.076, "V": 0.077, "O": 0.102}, "rms_displacement_along_one_axis_at_0_K_Å": {"Pb": 0.033, "La": 0.033, "V": 0.04, "O": 0.062}, "rms_displacement_by_axis_at_298_K_Å": {"Pb": {"a": 0.089, "b": 0.074, "c": 0.097}, "La": {"a": 0.073, "b": 0.082, "c": 0.073}, "V": {"a": 0.078, "b": 0.079, "c": 0.075}, "O": {"a": 0.104, "b": 0.104, "c": 0.099}}}, "ground_state": {"method": "r²SCAN", "program": "dft", "energy_above_hull_meV_per_atom": 0, "magnetic_order": "none"}, "notes_on_the_results": {"notes": ["The zone's boundary is listed only where a wave doubles the cell. The softest mode there has 60% of its kinetic energy on La, 22% on Pb and 15% on O, and moves the atoms mostly along c."]}, "run_times": {"this_property": ["r²SCAN single point (26 atoms, 48 k-points): 32 s on 4 vCPUs (AMD EPYC).", "r²SCAN single point, 106 runs: from 15 s (26 atoms, 48 k-points) to 49 s (52 atoms, 24 k-points) on 16 vCPUs, summing to 55 min.", "r²SCAN DFPT permittivity and Born charges with their ground state (26 atoms, 24 k-points, further k-points of its own for the field's response): 32 s on 16 vCPUs (AMD EPYC).", "phonopy, phonon spectrum and thermal properties from given force constants (26 atoms): 7 s on 4 vCPUs (AMD EPYC).", "phonopy, phonon density of states from given force constants (26 atoms): 4 s on 4 vCPUs (AMD EPYC).", "phonopy, phonon dispersion from given force constants (26 atoms): 2 s on 4 vCPUs (AMD EPYC).", "Together these used 15 vCPU-hours."]}}